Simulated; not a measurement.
{"formula": "SrC2", "space_group": "I4/mmm", "property": "refractive index and optical absorption", "method": {"name": "r²SCAN by independent particles, moved to HSE06's gap, without excitons, local fields, phonons or spin–orbit coupling", "program": "dft", "known_error": "In our tests on 54 crystals with direct gaps over 1.2 eV, it missed the refractive index measured below the gap by 3% on average, while Abbe numbers were about a quarter too high, and absorption near the edge was often only half the measured."}, "notes": ["Local fields, which are strong in a molecule or a molecular ion, would lower the index most along its bonds, and can halve the birefringence.", "The onsets share the error of HSE06's gap. In our tests on 150 semiconductors to which it gave 1 to 4 eV, HSE06 missed the measured gap by 0.3 eV on average, and was up to about 1 eV too narrow in ionic ones.", "Coordinates of k are in the reciprocal axes of the conventional cell.", "The remaining notes are on the crystal's structure and ground state.", "The gap in r²SCAN is typically 20 to 30% too narrow, by our tests."], "structure": {"cell": {"a": 4.101, "c": 6.806}, "sites": [["Sr", "2a", 0, 0, 0], ["C", "4e", 0, 0, 0.408]], "relaxed_in": "r²SCAN", "starting_structure": "a calculated one from the Materials Project"}, "values": {"refractive_index_at_long_wavelengths": 1.85, "electronic_permittivity": 3.42, "refractive_index_at_589_nm": 1.9, "refractive_index_at_589_nm_by_polarisation": {"across c": 1.79, "along c": 2.08}, "birefringence_at_long_wavelengths": 0.251, "birefringence_at_589_nm": 0.29, "abbe_number": 25, "onset_of_direct_absorption_at_1_per_μm_eV": 3.89, "onset_above_band_gap_eV": 0.94, "onset_of_direct_absorption_at_10_per_μm_eV": 4.46, "direct_absorption_at_589_nm_per_μm": 0, "efficiency_of_an_ideal_solar_cell_0.5_μm_thick_by_direct_absorption_percent": 0.1}, "ground_state": {"method": "r²SCAN", "program": "dft", "energy_above_hull_meV_per_atom": 11, "magnetic_order": "none"}, "notes_on_the_results": {"notes": ["Every transition is moved up by 1.00 eV, which makes the least direct gap 3.80 eV, as in HSE06. The band gap in HSE06 is 2.95 eV, and without phonons nothing is absorbed between the two.", "The transition across r²SCAN's least direct gap, at the zone-boundary point k = (0.5, 0.5, 0), is forbidden or nearly so: its Kane energy 2|p|²/m is under 0.01 eV. The first transition at that point whose mean Kane energy is 1 eV or more lies 0.34 eV higher.", "Some polarisation reaches 1 per μm at 3.85 eV, and at 3.95 eV all of them do, a spread of 0.10 eV. By axis, it is first reached at 3.95 eV across c and 3.85 eV along c.", "Up to 11 eV, the mean ε₂, smoothed, has a peak of 7.2 at 10.8 eV.", "Sunlight (AM1.5G) offers 2.1 mA/cm² above the band gap of 2.95 eV, of which a film 500 nm thick on a mirror, with no reflection at its front, absorbs 0.0 by direct transitions. With only the radiative loss of a perfect absorber with that gap, a film's efficiency would be 0.1%. With so indirect a gap a real film also absorbs with a phonon's help, as silicon does, and could be far more efficient."]}, "run_times": {"this_property": ["HSE06 single point with band energies (3 atoms, 6×6×6 k-mesh, bands at 2 k-points): 7 s on 16 vCPUs (AMD EPYC).", "r²SCAN single point with independent-particle optics, 2 runs (3 atoms, 7×7×7 k-mesh): 3 s (1 k-point for the optics, 12 empty bands) and 7 s (17 empty bands) on 4 vCPUs (AMD EPYC).", "Together these used 2.5 vCPU-minutes."]}}